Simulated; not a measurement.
{"formula": "AgCuIn2S4", "space_group": "I-42m", "property": "lattice thermal conductivity", "of": {"temperature_K": 600}, "method": {"name": "the phonons' Boltzmann equation with three-phonon, four-phonon and isotope scattering, and wave-like tunnelling between branches, on forces from r²SCAN", "program": "The DFT code, phono3py 4.13 and FourPhonon 1.3, with our own scripts for the force constants", "known_error": "In our tests near 300 K, some in PBEsol, crystals that were too anharmonic for this method or had imaginary modes came out at 0.3 to 4 times the measured value."}, "notes": ["Ag and Cu are ordered here on sites with like surroundings, over which a real sample may mix them at random. The conductivity is the ordered model's. Scattering by disorder is left out, so the disordered alloy's may be several times lower, above all where it mixes unlike masses.", "Wavevectors q are in the reciprocal axes of the conventional cell.", "The remaining notes are on the crystal's structure and ground state.", "r²SCAN puts Cu's and Ag's filled d levels too high, so such a compound's gap is typically 0.6 to 1.1 eV too narrow, and can close."], "caution": "Some of these results are doubtful; see the notes after them.", "values": {"conductivity_W_per_m_K": null}, "structure": {"cell": {"a": 5.681, "c": 11.296}, "sites": [["Ag", "2a", 0, 0, 0], ["Cu", "2b", 0, 0, 0.5], ["In", "4d", 0, 0.5, 0.25], ["S", "8i", 0.2316, 0.2316, 0.3803]], "relaxed_in": "r²SCAN", "starting_structure": "a calculated one from the Alexandria database"}, "ground_state": {"method": "r²SCAN", "program": "dft", "energy_above_hull_meV_per_atom": 6, "magnetic_order": "none"}, "notes_on_the_results": {"notes": ["The conductivity isn't settled, since in displacements as large as thermal motion's at 600 K the cubic forces are 33.4% of the harmonic ones, and we trust force constants of the lattice at rest only up to 30%. Its phonons' widths are on average 6.1% of their frequencies. The fitted force constants give no imaginary phonon.", "The solution itself came to 1.15 W/(m K), as a mean over directions. That and the figures below may be far off, and count as no values. In our tests, crystals that were too anharmonic mostly came out at 0.4 to 0.9 times their measured conductivities, but CuI at 4 times. The force constants were fitted to the forces in 140 randomly displaced supercells, with Born charges found by perturbation theory with r²SCAN.", "By direction, the solution came to 1.23 W/(m K) in the plane of a and b, and 0.99 along c.", "The heat capacity is 1.78 MJ/(m³ K). In displacements as large as classical thermal motion's, the cubic forces are 33% of the harmonic ones. The strongest bonds set that figure, which says little of a loosely held atom. Over all the modes, most of which carry little heat, the phonons' widths are on average 6.1% of their frequencies, and would be 3.1% without four-phonon scattering. Four-phonon collisions make 43% of the scattering of those that carry the heat.", "Half of the heat is carried by phonons below 30 cm⁻¹, and nine tenths below 97, in a spectrum that reaches 334 and whose widest gap runs from 146 to 215. Half is carried by free paths of over 18 nm, in modes that hold 0.56% of the heat capacity. Half is carried by phonons that are faster than 2.0 km/s, and half by those that live longer than 6.7 ps. These medians follow whichever modes still carry the heat, so more scattering can raise them.", "By frequency, in steps of 20 cm⁻¹ from zero, the shares of the heat are 23, 37, 12, 13, 6 and 5%, with 4% above 120. By branch, counted from the lowest at each wavevector, the first 6 carry 29, 22, 13, 5, 4 and 5%, and the other 18 together 22%.", "These are the 8 modes with the largest shares of the heat on this mesh of 1,210 wavevectors, each with its number of equivalent wavevectors, its frequency, speed and lifetime, and their joint share: branch 3 at q = (1/11, 0, 0), ×4, 22 cm⁻¹, 4.1 km/s, 20 ps, 4.5%; branch 1 at q = (1/11, 0, 1/5), ×8, 12 cm⁻¹, 1.5 km/s, 74 ps, 4.3%; branch 2 at q = (1/11, 0, 0), ×4, 13 cm⁻¹, 2.3 km/s, 56 ps, 4.0%; branch 1 at q = (1/11, 0, 0), ×4, 12 cm⁻¹, 2.3 km/s, 52 ps, 3.6%; branch 1 at q = (1/11, 1/11, 1/5), ×8, 17 cm⁻¹, 1.8 km/s, 47 ps, 3.2%; branch 3 at q = (0, 0, 1/5), ×2, 24 cm⁻¹, 3.9 km/s, 25 ps, 2.9%; branch 2 at q = (1/11, 0, 1/5), ×8, 20 cm⁻¹, 2.3 km/s, 21 ps, 2.9%; branch 3 at q = (1/11, 0, 1/5), ×8, 34 cm⁻¹, 3.9 km/s, 6.7 ps, 2.5%. The modes nearest Γ also stand for the longer waves that the mesh misses, so their shares, and those of the lowest frequencies, depend on the mesh. The four-phonon rates are sampled at random, so the lifetime and share of a mode that is scattered mostly that way can be far off.", "It would be 87% higher without four-phonon scattering, the same with one isotope of each element, and the same by relaxation times, which treat every collision as resisting the flow. Tunnelling between modes gives 15% of it, or 0.17 W/(m K), which is left out of the shares of the heat above. Our own correction for the longest sound waves, which phono3py's mesh samples poorly, gives 13% of the conductivity. In grains of 100 nm, whose walls scatter every phonon, it is 0.89 W/(m K), or 77% as much. Of the heat in those grains, tunnelling aside, half is carried below 42 cm⁻¹ and nine tenths below 104, and the lowest three branches carry 53%. With the bulk crystal's tunnelling, the conductivity within such a grain is 0.99 W/(m K) along a, 0.99 along b and 0.69 along c. Tunnelling isn't calculated again for the mean values without four-phonon scattering, with one isotope of each element and in grains, but is held at 0.17 W/(m K).", "By the fitted force constants, the lowest optical mode at Γ is 49 cm⁻¹, moving the atoms mostly perpendicular to c, with 49% of its kinetic energy on Ag, 34% on In and 12% on S; and the lowest mode of the waves that double the cell, at q = (1/2, 0, 1/2), is 38 cm⁻¹, moving the atoms mostly along c, with 78% of its kinetic energy on Ag and 10% on S. Under 40 cm⁻¹ the fit can be off by tens of cm⁻¹, and can hide a weak instability.", "At 600 K its phonons are strongly damped. Heat then also shifts their frequencies, which is left out, and can change the value by a third or more.", "A separate calculation of its harmonic spectrum, by frozen waves, found no imaginary mode at its own wavevectors."]}, "run_times": {"this_property": ["Drawing of randomly displaced supercells: 1 s on 4 vCPUs (Intel Xeon).", "r²SCAN single point, 144 runs: from 11 s (24 atoms, 32 k-points) to 46 s (40 atoms, 60 k-points) on 16 vCPUs (AMD EPYC), summing to 51 min.", "r²SCAN DFPT permittivity and Born charges with their ground state (8 atoms, 200 k-points, 10×10×10 k-mesh for the density and further k-points of its own for the field's response): 76 s on 16 vCPUs (AMD EPYC).", "phono3py and FourPhonon, phonon Boltzmann transport with three-phonon scattering and randomly sampled four-phonon processes, after a fit of force constants to given forces (8 atoms, 1,210 three-phonon q-points): 2.7 min on 16 vCPUs (Intel Xeon).", "Together these used 15 vCPU-hours."]}}